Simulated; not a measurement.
{"formula": "BaV2O6·H2O", "space_group": "P2_12_12_1", "property": "relaxed structure and ground state", "method": {"name": "B3LYP", "program": "dft", "in_general": "The crystal is relaxed with density functional theory in a plane-wave PAW code, using B3LYP, a hybrid functional that was fitted to molecules, with a fifth of exact exchange, with spin. DFT starts from a learned potential's guess (PET-MAD or PET-OMat) where that lies near the starting structure, and from the starting structure too where the guess goes far. A few collinear magnetic orders are tried wherever a moment survives, and the relaxation keeps the starting symmetry unless such an order lowers it. All this is at 0 K, for perfectly ordered crystals, without zero-point energy, spin–orbit coupling, a Hubbard U or long-range dispersion forces. Here r²SCAN relaxes each crystal first and searches its magnetic orders. B3LYP then relaxes it again on a coarser k-mesh, and its energy is corrected to the usual mesh by the change that r²SCAN shows between the two. In HSE06, where we tested it, that leaves an error of about 2 meV per atom in an insulator, and up to 20 in a metal. Where both functionals give a crystal no moments and a gap of over 0.15 eV, and r²SCAN shows that the coarser mesh displaces its structure, that is corrected in the same way."}, "values": {"volume_Å3_per_atom": 14.77, "density_g_per_cm3": 3.31, "band_gap_eV": 5.06, "least_direct_gap_eV": 5.12, "magnetic_order": "none"}, "structure": {"cell": {"a": 7.471, "b": 9.103, "c": 10.422}, "sites": [["Ba", "4a", 0.2191, 0.1183, 0.4741], ["V", "4a", 0.02, 0.7793, 0.6748], ["V", "4a", 0.2008, 0.5095, 0.4836], ["O", "4a", -0.004, 0.2455, 0.6707], ["O", "4a", 0.0566, 0.6097, 0.5895], ["O", "4a", 0.0692, 0.3963, 0.4018], ["O", "4a", 0.0959, 0.8794, 0.3376], ["O", "4a", 0.1572, 0.5952, 0.0594], ["O", "4a", 0.1857, 0.3639, 0.8806], ["O", "4a", 0.1871, 0.8913, 0.6539], ["H", "4a", 0.027, 0.8887, 0.2588], ["H", "4a", 0.1505, 0.783, 0.3371]], "relaxed_in": "B3LYP", "starting_structure": "one from the Crystallography Open Database (Avtamonova et al., Izvestiya Akademii Nauk SSSR, Neorganicheskie Materialy, 1988), to which we added H by geometry", "before_relaxation": {"space_group": "P2_12_12_1", "cell": {"a": 7.412, "b": 9.011, "c": 9.741}, "sites": [["Ba", "4a", 0.2448, 0.0999, 0.4794], ["V", "4a", 0.0343, 0.7667, 0.6771], ["V", "4a", 0.2296, 0.4954, 0.4953], ["O", "4a", 0.0089, 0.2387, 0.6584], ["O", "4a", 0.054, 0.5894, 0.5916], ["O", "4a", 0.118, 0.3785, 0.396], ["O", "4a", 0.125, 0.861, 0.321], ["O", "4a", 0.1341, 0.6052, 0.0925], ["O", "4a", 0.144, 0.3736, 0.8959], ["O", "4a", 0.2213, 0.8639, 0.6709], ["H", "4a", 0.0615, 0.8351, 0.2348], ["H", "4a", 0.1735, 0.7696, 0.3637]]}}, "notes_on_the_results": {"notes": ["Relaxed BaV₂O₆·H₂O: space group P2_12_12_1, 48 atoms in the primitive cell, 14.77 Å³ per atom, 3.31 g/cm³", "Neighbours: Ba has 10 O (8 at 2.76 to 2.92 and 2 at 3.33 to 3.41 Å) [2 more O at 4.03 to 4.10 Å]. V1 and V2 have 4 O at 1.63 to 1.81 Å [VO₄ tetrahedron, uneven bonds, angles 106 to 113°]. O1, O3 and O5 have 1 V at 1.63 to 1.66 Å and 2 Ba at 2.84 to 2.92 Å. O2 has 2 V at 1.79 and 1.80 Å (146° apart) and 1 Ba at 3.33 Å. O4 has 2 H at 0.97 Å (107° apart) and 1 Ba at 2.76 Å. O6 has 2 V at 1.79 and 1.81 Å (150° apart). O7 has 1 V at 1.63 Å and 2 Ba at 2.80 and 3.41 Å. H1 and H2 have 1 O at 0.97 Å, and face 1 O at 1.82 to 1.87 Å (O–H···O 157 to 171°). The shortest V–V distance is 3.44 Å and Ba–V 3.57 Å.", "DFT ends in this structure both from the starting structure and from a learned potential's guess. Those two relaxations were in r²SCAN, from whose result B3LYP went on.", "Formation energy: −2.447 eV per atom, from bcc Ba (space group Im-3m), bcc V (space group Im-3m), O₂ molecules and H₂ molecules.", "Magnetism: no moments.", "r²SCAN had relaxed the crystal to 13.57 Å³ per atom.", "Band gap (B3LYP): 5.06 eV, indirect, from Γ to the zone-boundary point k = (0.5, 0.5, 0). The least direct gap is 5.12 eV, at Γ. On this structure r²SCAN's gap is 3.58 eV, and its least direct gap is 3.63 eV. Here k is in the reciprocal axes of the conventional cell."]}, "run_times": {"this_calculation": ["The learned potential PET-OMat, first guess at the structure, which DFT may not use (48 atoms): 13 s on 4 vCPUs (Intel Xeon).", "r²SCAN single point, 4 runs (48 atoms): from 24 s to 40 s (both of those: 3×3×3 k-mesh, spin-polarised) on 16 vCPUs, summing to 2.1 min.", "r²SCAN single point (48 atoms, 8 k-points): 30 s on 4 vCPUs (Intel Xeon).", "r²SCAN relaxation, 2 runs (48 atoms): 33 s (3×3×3 k-mesh, 9 steps) and 38 s (12 k-points, 7 steps) on 16 vCPUs (AMD EPYC).", "B3LYP relaxation (48 atoms, 8 k-points, 8 steps): 2.6 min on 16 vCPUs (AMD EPYC).", "B3LYP relaxation (48 atoms, 8 k-points, 2 steps): 34 s on 32 vCPUs (AMD EPYC).", "r²SCAN single point with band energies, 3 runs (48 atoms, 3×3×3 k-mesh): from 19 s (bands at 7 k-points) to 40 s (bands at 48 k-points) on 16 vCPUs (AMD EPYC), summing to 81 s.", "B3LYP single point with band energies (48 atoms, 8 k-points, bands at 1 k-point): 83 s on 32 vCPUs (Intel Xeon).", "Together these used 3.0 vCPU-hours."]}}